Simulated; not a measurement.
{"formula": "TlIn5S6", "space_group": "P2_1/m", "property": "Bader charges", "method": {"name": "r²SCAN+rVV10, with Bader's analysis of the density", "program": "our DFT code", "known_error": "In our tests on over 100 crystals, our DFT code's and VASP's mean charges of an element differed by 0.01 e in the median, and by about 0.3 e at most, in perchlorates, where our DFT code's match a calculation with all the electrons."}, "notes": ["Sites are numbered by element in the order of the structure's list, and are given only where an element's atoms differ by 0.05 e or more.", "A Bader charge is not an oxidation state: in a salt it's usually smaller, and in an alloy it also counts how the atoms share the space.", "Our own script averages the atoms' charges, and gives any maximum of the density on a bond between two like atoms of a non-metal or metalloid to those atoms.", "The values leave out spin–orbit coupling.", "The remaining notes are on the crystal's structure and ground state.", "The gap in r²SCAN+rVV10 is typically 20 to 30% too narrow, by our tests."], "values": {"mean_charges_e": {"Tl": 0.65, "In": 1.06, "S": -0.99}, "charges_of_unlike_sites_e": {"In1": 0.94, "In2": 0.95, "In3": 1.03, "In4": 0.95, "In5": 1.44}, "mean_basin_volumes_Å3": {"Tl": 28.7, "In": 20.6, "S": 28.2}}, "structure": {"cell": {"a": 8.796, "b": 3.924, "c": 17.499, "beta": 95.25}, "sites": [["Tl", "2e", 0.1185, 0.25, 0.2168], ["In", "2e", 0.1982, 0.25, 0.007], ["In", "2e", 0.3892, 0.25, 0.888], ["In", "2e", 0.4665, 0.25, 0.3838], ["In", "2e", 0.7305, 0.25, 0.3126], ["In", "2e", 0.8438, 0.25, 0.5447], ["S", "2e", 0.1938, 0.25, 0.7671], ["S", "2e", 0.3373, 0.25, 0.5071], ["S", "2e", 0.4441, 0.25, 0.1333], ["S", "2e", 0.7028, 0.25, 0.6684], ["S", "2e", 0.9074, 0.25, 0.9244], ["S", "2e", 0.966, 0.25, 0.4119]], "relaxed_in": "r²SCAN+rVV10", "starting_structure": "a calculated one from the Materials Project"}, "ground_state": {"method": "r²SCAN+rVV10", "program": "our DFT code", "energy_above_hull_meV_per_atom": 0, "magnetic_order": "none"}, "run_times": {"this_property": ["Our DFT code, r²SCAN+rVV10 single point with Bader charges (24 atoms, 80 k-points): 21 s on 16 vCPUs (AMD EPYC)."]}}